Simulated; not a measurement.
{"material": "Mg(0001) on Nb₂O₅(111) (B-type pentoxide structure)", "family": "metal films on ceramics with which they would react", "design": {"metal": "Mg(0001)", "substrate": "Nb2O5(111)"}, "interface": "Mg(0001) on Nb₂O₅(111) (B-type pentoxide structure)", "metal_structure": "hcp", "model": "A clean film on a clean face, at 0 K. It is strained to a common cell with at least six of its atoms to a layer, and never to a smaller one or a multiple of that, even where the two lattices match, so it usually meets the face at many different sites. The work of adhesion is the work to part them, or twice the metal's surface energy if that is less. The contact angle follows from it by the Young–Dupré equation.", "method": "r²SCAN+rVV10 with PAW at 450 eV, in the DFT code. The learned potential PET-MAD searched for the face's reconstruction and the film's placing, and DFT relaxed the lowest that it found, with the ceramic's lower half held and the film's outer layers rigid. There is no dipole correction. Each material's crystal and surface energy, and an insulator's band edges, were calculated once beforehand, and aren't among this design's timed runs.", "check_against_measurements": {"summary": "This method failed its check. On 45 pairs that would react, changes in the work of adhesion were 1.3 J/m² from those of liquid drops, mostly read at second hand, where 0.45 was allowed and predicting none gives 0.94. Under half of the large changes had the right sign. The drops' works were divided by 0.78, for temperature. A real drop lies on the products of its reaction, while this film lies on the unreacted crystal. The angle was not scored, and the height and any barrier are unchecked.", "properties": {}}, "warnings": ["To fit the cell, the film is strained by over 7% in one direction, far more than a thick film would hold. The work to part is that strained film's, while the metal's surface energy, which sets the contact angle and caps the work of adhesion, is the unstrained one.", "A barrier below about 1 eV may be no barrier at all, since r²SCAN's Fermi level stops near its own conduction edge, which lies up to 0.8 eV below HSE06's.", "There is no Hubbard U, and no spin unless the metal is a magnet, so electrons that pass to the oxide's cations are poorly described."], "caution": "Some of these results are doubtful; see the notes after them.", "work_of_adhesion_J_per_m2": 1.28, "work_to_part_J_per_m2": 1.28, "work_to_part_before_sides_relax_J_per_m2": 4.1, "work_to_part_by_PET_MAD_J_per_m2": 1.3, "given_back_as_sides_relax_J_per_m2": {"film": 0.55, "ceramic": 2.27}, "contact_angle_degrees": 21, "metal_surface_energy_J_per_m2": 0.66, "ceramic_surface_energy_mean_of_both_faces_J_per_m2": 0.99, "first_layer_above_highest_ceramic_atom_angstrom": 1.04, "first_layer_to_nearest_ceramic_atom": {"Mg–O": {"least_angstrom": 1.92, "mean_angstrom": 2.18, "film_atoms": 12, "film_atoms_near_the_least": 10, "near_means_within_angstrom": 0.35}, "Mg–Nb": {"least_angstrom": 2.88, "mean_angstrom": 3.08, "film_atoms": 12, "film_atoms_near_the_least": 11, "near_means_within_angstrom": 0.35}}, "in_the_top_angstrom_of_a_cell_of_the_bare_face": "5 O and 2 Nb", "area_angstrom2": 100.8, "film_principal_strains": [0.0384, -0.0788], "angle_as_laid_between_film_shortest_in_plane_bond_and_face_shortest_repeat_degrees": 12.0, "k_mesh": [3, 3, 1], "electron_barrier_with_HSE06_edges_eV": 0.23, "ceramic_HSE06_gap_on_its_mesh_eV": 4.18, "barrier_range_over_the_middle_atoms_eV": 0.95, "barrier_definition": "The bulk's HSE06 conduction edge, lined up on the electrostatic potential at the slab's middle atoms, less the slab's r²SCAN+rVV10 Fermi level. The range is the span of those atoms' line-ups. That span is between single sites of a thin, relaxed slab, and isn't the mean's error. In 173 test designs the innermost atoms alone moved the mean by at most about 0.25 eV.", "bulk_HSE06_and_r2SCAN_edges_seconds_on_16_CPUs": 34, "crystals": ["Nb₂O₅ is indexed in C2/c, with a = 12.775 Å, b = 4.868 Å, c = 5.549 Å, β = 105.1°, as DFT relaxed it. It started from the Crystallography Open Database's entry 1528678, which PET-MAD relaxed first."], "structure_relaxed_by_PET_MAD": {"cell_angstrom": [[6.449, 7.371, 0.0], [-7.221, 7.371, 0.0], [0.0, 0.0, 29.855]], "elements": ["O", "O", "O", "O", "O", "O", "O", "O", "Nb", "Nb", "Nb", "Nb", "O", "O", "O", "O", "Nb", "Nb", "Nb", "Nb", "O", "O", "O", "O", "O", "O", "O", "O", "O", "O", "O", "O", "O", "O", "O", "O", "Nb", "Nb", "Nb", "Nb", "O", "O", "O", "O", "Nb", "Nb", "Nb", "Nb", "O", "O", "O", "O", "O", "O", "O", "O", "O", "O", "O", "O", "O", "O", "O", "O", "Nb", "Nb", "Nb", "Nb", "O", "O", "O", "O", "Nb", "Nb", "Nb", "Nb", "O", "O", "O", "O", "O", "O", "O", "O", "Mg", "Mg", "Mg", "Mg", "Mg", "Mg", "Mg", "Mg", "Mg", "Mg", "Mg", "Mg", "Mg", "Mg", "Mg", "Mg", "Mg", "Mg", "Mg", "Mg", "Mg", "Mg", "Mg", "Mg", "Mg", "Mg", "Mg", "Mg", "Mg", "Mg", "Mg", "Mg", "Mg", "Mg", "Mg", "Mg", "Mg", "Mg", "Mg", "Mg", "Mg", "Mg", "Mg", "Mg", "Mg", "Mg", "Mg", "Mg"], "positions_angstrom": [[-4.644, 8.405, 5.5], [2.191, 8.405, 5.5], [-0.003, 7.089, 5.932], [-6.838, 7.089, 5.932], [0.567, 2.934, 6.226], [0.181, 10.305, 6.226], [-2.774, 10.184, 6.386], [-2.388, 2.813, 6.386], [-4.763, 10.003, 6.434], [2.073, 10.003, 6.434], [2.106, 6.618, 6.453], [-4.729, 6.618, 6.453], [2.406, 4.895, 5.97], [-4.43, 4.895, 5.97], [-1.462, 12.39, 7.196], [-1.076, 5.018, 7.196], [-1.288, 10.582, 7.415], [-0.902, 3.211, 7.415], [5.808, 6.946, 7.417], [-1.027, 6.946, 7.417], [3.912, 7.046, 7.075], [-2.923, 7.046, 7.075], [1.11, 6.429, 7.998], [-5.725, 6.429, 7.998], [-4.891, 9.398, 8.12], [1.944, 9.398, 8.12], [-0.643, 8.69, 8.31], [-0.257, 1.318, 8.31], [0.539, 3.811, 9.027], [0.153, 11.182, 9.027], [-2.437, 10.53, 9.089], [-2.051, 3.158, 9.089], [-1.478, 13.545, 9.51], [-1.092, 6.174, 9.51], [2.858, 5.498, 9.834], [-3.977, 5.498, 9.834], [0.945, 5.501, 9.843], [0.559, 12.872, 9.843], [1.108, 1.869, 9.9], [0.722, 9.241, 9.9], [-5.772, 7.511, 10.266], [1.063, 7.511, 10.266], [-2.896, 8.11, 10.394], [3.94, 8.11, 10.394], [4.29, 6.346, 10.733], [-2.562, 6.341, 10.73], [-2.81, 10.039, 10.763], [-2.37, 2.656, 10.772], [-4.712, 10.1, 10.879], [2.154, 10.056, 10.862], [-0.748, 9.539, 11.206], [-0.343, 2.123, 11.261], [0.578, 5.027, 11.647], [0.255, 12.379, 11.641], [-2.385, 11.81, 11.698], [-2.037, 4.443, 11.719], [5.639, 6.953, 12.375], [-1.232, 6.926, 12.366], [2.989, 6.312, 12.363], [-3.829, 6.51, 12.384], [-2.814, 9.318, 12.996], [4.054, 9.24, 12.952], [-5.843, 8.716, 13.583], [1.002, 8.536, 13.41], [-0.878, 8.668, 13.052], [-0.505, 1.26, 13.254], [-0.994, 12.307, 13.068], [-0.69, 5.001, 13.076], [-0.738, 10.645, 13.898], [-0.373, 3.346, 13.945], [-4.657, 11.271, 14.759], [2.138, 11.319, 13.677], [-4.235, 9.368, 14.257], [2.49, 9.551, 13.984], [2.87, 5.793, 14.053], [-4.247, 5.863, 13.995], [0.762, 5.789, 14.375], [0.258, 13.25, 14.358], [-2.468, 12.787, 14.442], [-2.199, 5.396, 14.534], [-1.0, 8.217, 15.018], [5.642, 8.112, 15.19], [-3.799, 7.542, 15.094], [2.811, 7.417, 15.062], [-5.57, 17.38, 16.942], [-5.782, 20.197, 17.108], [-1.176, 13.56, 15.779], [-3.266, 15.686, 16.364], [-3.176, 18.754, 16.031], [-4.946, 23.041, 16.964], [-0.502, 16.258, 16.738], [-0.096, 18.874, 15.551], [-2.812, 21.599, 15.874], [-8.325, 17.418, 15.826], [2.67, 18.492, 16.71], [-6.405, 14.892, 15.476], [-4.728, 15.559, 19.2], [-5.394, 18.648, 19.49], [-8.284, 19.221, 18.584], [-1.861, 14.896, 19.13], [-2.502, 17.916, 18.918], [-3.325, 21.085, 18.972], [-6.212, 21.876, 19.364], [0.486, 17.601, 19.152], [-0.437, 20.448, 18.339], [-7.575, 16.103, 18.934], [-3.872, 24.298, 19.341], [-3.976, 12.624, 19.235], [-5.971, 17.043, 21.792], [-6.701, 20.114, 21.792], [-2.36, 13.357, 21.792], [-3.091, 16.429, 21.792], [-3.821, 19.5, 21.792], [-4.552, 22.572, 21.792], [-0.21, 15.814, 21.792], [-0.941, 18.886, 21.792], [-1.671, 21.957, 21.792], [-8.851, 17.657, 21.792], [1.939, 18.272, 21.792], [-5.24, 13.972, 21.792], [-4.767, 15.814, 24.355], [-5.498, 18.886, 24.355], [-8.378, 19.5, 24.355], [-1.887, 15.2, 24.355], [-2.618, 18.272, 24.355], [-3.348, 21.343, 24.355], [-6.228, 21.957, 24.355], [0.263, 17.657, 24.355], [-0.468, 20.729, 24.355], [-7.648, 16.429, 24.355], [-4.078, 24.414, 24.355], [-4.037, 12.743, 24.355]]}, "structure_relaxed_by_DFT": {"cell_angstrom": [[6.449, 7.371, 0.0], [-7.221, 7.371, 0.0], [0.0, 0.0, 29.855]], "elements": ["O", "O", "O", "O", "O", "O", "O", "O", "Nb", "Nb", "Nb", "Nb", "O", "O", "O", "O", "Nb", "Nb", "Nb", "Nb", "O", "O", "O", "O", "O", "O", "O", "O", "O", "O", "O", "O", "O", "O", "O", "O", "Nb", "Nb", "Nb", "Nb", "O", "O", "O", "O", "Nb", "Nb", "Nb", "Nb", "O", "O", "O", "O", "O", "O", "O", "O", "O", "O", "O", "O", "O", "O", "O", "O", "Nb", "Nb", "Nb", "Nb", "O", "O", "O", "O", "Nb", "Nb", "Nb", "Nb", "O", "O", "O", "O", "O", "O", "O", "O", "Mg", "Mg", "Mg", "Mg", "Mg", "Mg", "Mg", "Mg", "Mg", "Mg", "Mg", "Mg", "Mg", "Mg", "Mg", "Mg", "Mg", "Mg", "Mg", "Mg", "Mg", "Mg", "Mg", "Mg", "Mg", "Mg", "Mg", "Mg", "Mg", "Mg", "Mg", "Mg", "Mg", "Mg", "Mg", "Mg", "Mg", "Mg", "Mg", "Mg", "Mg", "Mg", "Mg", "Mg", "Mg", "Mg", "Mg", "Mg"], "positions_angstrom": [[-4.644, 8.405, 5.5], [2.191, 8.405, 5.5], [-0.003, 7.089, 5.932], [-6.838, 7.089, 5.932], [0.567, 2.934, 6.226], [0.181, 10.305, 6.226], [-2.774, 10.184, 6.386], [-2.388, 2.813, 6.386], [-4.763, 10.003, 6.434], [2.073, 10.003, 6.434], [2.106, 6.618, 6.453], [-4.729, 6.618, 6.453], [2.406, 4.895, 5.97], [-4.43, 4.895, 5.97], [-1.462, 12.39, 7.196], [-1.076, 5.018, 7.196], [-1.288, 10.582, 7.415], [-0.902, 3.211, 7.415], [5.808, 6.946, 7.417], [-1.027, 6.946, 7.417], [3.912, 7.046, 7.075], [-2.923, 7.046, 7.075], [1.11, 6.429, 7.998], [-5.725, 6.429, 7.998], [-4.891, 9.398, 8.12], [1.944, 9.398, 8.12], [-0.643, 8.69, 8.31], [-0.257, 1.318, 8.31], [0.539, 3.811, 9.027], [0.153, 11.182, 9.027], [-2.437, 10.53, 9.089], [-2.051, 3.158, 9.089], [-1.478, 13.545, 9.51], [-1.092, 6.174, 9.51], [2.858, 5.498, 9.834], [-3.977, 5.498, 9.834], [0.945, 5.501, 9.843], [0.559, 12.872, 9.843], [1.108, 1.869, 9.9], [0.722, 9.241, 9.9], [-5.772, 7.511, 10.266], [1.063, 7.511, 10.266], [-2.896, 8.11, 10.394], [3.94, 8.11, 10.394], [4.302, 6.327, 10.74], [-2.579, 6.353, 10.749], [-2.807, 10.077, 10.784], [-2.378, 2.646, 10.775], [-4.717, 10.102, 10.869], [2.14, 10.057, 10.841], [-0.753, 9.54, 11.176], [-0.35, 2.116, 11.24], [0.595, 5.009, 11.642], [0.234, 12.431, 11.62], [-2.359, 11.802, 11.697], [-2.02, 4.42, 11.697], [5.61, 6.914, 12.409], [-1.207, 6.89, 12.354], [2.97, 6.301, 12.332], [-3.823, 6.586, 12.406], [-2.797, 9.339, 12.899], [4.018, 9.22, 12.91], [-5.91, 8.729, 13.521], [0.981, 8.43, 13.377], [-0.864, 8.642, 13.012], [-0.564, 1.247, 13.251], [-0.948, 12.314, 13.128], [-0.693, 4.967, 13.07], [-0.709, 10.608, 13.873], [-0.455, 3.308, 14.006], [-4.658, 11.167, 14.546], [2.071, 11.226, 13.39], [-4.225, 9.216, 14.137], [2.434, 9.518, 13.964], [2.846, 5.736, 14.004], [-4.329, 5.672, 13.895], [0.738, 5.718, 14.403], [0.252, 13.23, 14.561], [-2.529, 12.714, 14.508], [-2.231, 5.35, 14.437], [-1.05, 8.175, 14.964], [5.597, 8.055, 15.154], [-3.877, 7.498, 15.07], [2.787, 7.372, 14.992], [-5.536, 17.385, 16.861], [-5.818, 20.225, 16.844], [-1.302, 13.517, 15.843], [-3.32, 15.633, 16.327], [-3.091, 18.688, 15.904], [-4.979, 23.113, 16.891], [-0.584, 16.204, 16.686], [-0.007, 18.76, 15.523], [-2.891, 21.548, 15.791], [-8.244, 17.361, 15.809], [2.813, 18.519, 16.466], [-6.433, 14.842, 15.427], [-4.695, 15.59, 19.127], [-5.344, 18.71, 19.335], [-8.224, 19.197, 18.556], [-1.847, 14.882, 19.048], [-2.487, 17.92, 18.807], [-3.327, 21.106, 18.864], [-6.21, 21.848, 19.2], [0.527, 17.61, 18.974], [-0.428, 20.485, 18.406], [-7.546, 16.108, 18.872], [-3.84, 24.321, 19.208], [-3.937, 12.629, 19.026], [-5.909, 17.022, 21.621], [-6.64, 20.094, 21.621], [-2.299, 13.337, 21.621], [-3.029, 16.408, 21.621], [-3.76, 19.479, 21.621], [-4.49, 22.551, 21.621], [-0.149, 15.794, 21.621], [-0.879, 18.865, 21.621], [-1.61, 21.936, 21.621], [-8.79, 17.636, 21.621], [2.001, 18.251, 21.621], [-5.179, 13.951, 21.621], [-4.706, 15.794, 24.184], [-5.436, 18.865, 24.184], [-8.316, 19.479, 24.184], [-1.826, 15.179, 24.184], [-2.556, 18.251, 24.184], [-3.286, 21.322, 24.184], [-6.167, 21.936, 24.184], [0.324, 17.636, 24.184], [-0.406, 20.708, 24.184], [-7.586, 16.408, 24.184], [-4.017, 24.394, 24.184], [-3.975, 12.722, 24.184]]}, "notes_on_the_results": {"warnings": ["The first layer's atoms have moved sideways against one another by 0.9 Å in rms, so that layer has turned or rearranged under the rest of the film, and the results are for that structure. In PET-MAD this placing takes 1.30 J/m² to part, against a median of 1.26 for all 16.", "Relaxed from where they part, the two sides would give 1.54 J/m². The work to part is less, since a side lies lower when it's relaxed as it was first made.", "By PET-MAD's energies of known phases, these two would react, by 0.81 eV an atom. This is their contact before any new phase has grown."]}, "run_times": ["search of a film's placings with PET-MAD (132 atoms): 235 s on 16 vCPUs (AMD EPYC).", "r²SCAN+rVV10 relaxation of a slab, 5 runs (48 to 132 atoms): 68 to 1,117 s each on 16 vCPUs (AMD EPYC, Intel Xeon).", "r²SCAN+rVV10 levels of a slab (132 atoms): 203 s on 16 vCPUs (Intel Xeon)."]}